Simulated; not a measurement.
{"formula": "CaCo4B4", "space_group": "P4_2/n", "property": "magnetic moments under pressure", "method": {"name": "r²SCAN, from cells of slightly less and more volume with the shape and atoms relaxed, at 0 K", "program": "dft", "known_error": "In our tests of r²SCAN on three strongly magnetic metals, the net moment's fall with pressure was within 12% of the measured one in two of them, but three times too small in YFe₂, and in 29 crystals whose d ln m/d ln V was 1 or more, another meta-GGA found no magnetic order in half, and typically differed by a factor of two in the rest."}, "caution": "The crystal's structure or ground state is in some doubt; see the notes after the results.", "values": {"log_moment_slope_with_log_volume": 6.88, "hydrostatic_bulk_modulus_GPa": 204}, "structure": {"origin_choice": 2, "cell": {"a": 6.902, "c": 3.782}, "sites": [["Ca", "2a", 0.25, 0.25, 0.25], ["Co", "8g", 0.115, 0.6305, 0.1403], ["B", "8g", 0.0537, 0.9149, 0.1441]], "relaxed_in": "r²SCAN", "starting_structure": "a calculated one from the Open Quantum Materials Database"}, "ground_state": {"method": "r²SCAN", "program": "dft", "energy_above_hull_meV_per_atom": 0, "magnetic_order": "ferromagnetic"}, "notes_on_the_results": {"notes": ["With 2% less and more volume (steps of 0.02 in ln V), and the shape and atoms relaxed, in the same magnetic order, the pressure changes by +4.23 and −3.93 GPa, which is a bulk modulus of 204 GPa. Each 1% of volume changes a by 0.38% and c by 0.24%.", "The integral of the spin density's size, which is 0.19 μB per atom, changes by −14.54% when squeezed and by +12.99% when stretched, so d ln m/d ln V is 6.88. The net moment changes by −0.030 and −0.011 μB per formula unit.", "The remaining notes are on the crystal's structure and ground state.", "DFT often gives a metal weak moments that the real one lacks, so this one's may not be real.", "In its magnetic order, a distortion shifts atoms by up to 0.02 Å, which is averaged out in the structure that is given."]}, "run_times": {"this_property": ["r²SCAN relaxation in a fixed cell, 5 runs (18 atoms, 450 k-points, spin-polarised): from 42 s (2 steps) to 1.9 min (5 steps) on 16 vCPUs (AMD EPYC), summing to 6.3 min."]}}